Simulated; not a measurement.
{"formula": "DyP5", "space_group": "P2_1/m", "property": "orbital make-up of the electronic states", "method": {"name": "r²SCAN, with Löwdin's projections of the states", "program": "our DFT code", "known_error": "In our tests on 61 crystals, our DFT code and VASP agreed within 0.05 eV on a centre and 1 point on a share nine times in ten, but another choice of orbitals often changes a share by 10 to 60% of itself, and typically moves a centre by 0.1 eV, or by 0.3 for an early metal's d and 0.7 for a metal's p."}, "notes": ["Our DFT code projects the states on free atoms' orbitals, made orthogonal by Löwdin's method, and our own script averages over energy, so counts and shares are approximate.", "A shell's centre is the mean energy of the middle 80% of its filled states, over all its element's atoms, and its marks are the means around their 10% and 90% points. Its count includes its share of the bonds, so a formally empty shell has one too.", "Energies are from the valence-band top, and states are counted down to −17 eV. A shell may have gaps between its marks, so its centre is a mean and needn't be a level. Weight in a distant band can pull a mark far out, and the centre too.", "The shares of the highest filled and the lowest empty state are means over any states that are degenerate with them. Those within 0.3 eV can differ, since a flatter band nearby can outweigh that state.", "The rest of the states lies in shells that aren't named, such as most elements' outer s, or in no orbital, as between the atoms. Most metals' empty p shells aren't projected on, so their neighbours' counts and shares take in part of that weight.", "The d shell of Dy is wide enough to take in part of the neighbours' states, so its weight in the filled states can be too high.", "The remaining notes are on the crystal's structure and ground state.", "Dy is calculated as trivalent, with its 4f electrons held in the core, so their moment and levels are left out. Its PAW file is pslibrary's, regenerated with an added f projector that was set by agreement with VASP."], "caution": "The crystal's structure or ground state is in some doubt; see the notes after the results.", "structure": {"cell": {"a": 4.958, "b": 9.404, "c": 5.356, "beta": 102.34}, "sites": [["Dy", "2e", 0.0034, 0.25, 0.3476], ["P", "2e", 0.2795, 0.25, 0.8942], ["P", "4f", 0.2875, 0.529, 0.4035], ["P", "4f", 0.3845, 0.5921, 0.045]], "relaxed_in": "r²SCAN", "starting_structure": "a calculated one from the Materials Project"}, "values": {"filled_shells": {"Dy 5d": {"electrons_per_atom": 1.9, "centre_eV": -2.86, "lower_mark_eV": -9.3, "upper_mark_eV": -0.7}, "P 3p": {"electrons_per_atom": 3.5, "centre_eV": -3.85, "lower_mark_eV": -9.7, "upper_mark_eV": -1.1}}, "shares_within_0.3_eV_of_the_valence_band_top_percent": {"P 3p": 83, "Dy 5d": 12, "the rest": 5}, "shares_within_0.3_eV_of_the_conduction_band_bottom_percent": {"P 3p": 55, "Dy 5d": 20, "the rest": 25}, "shares_of_the_highest_filled_state_percent": {"P 3p": 82, "Dy 5d": 14, "the rest": 3}, "shares_of_the_lowest_empty_state_percent": {"P 3p": 54, "Dy 5d": 18, "the rest": 28}}, "ground_state": {"method": "r²SCAN", "program": "our DFT code", "energy_above_hull_meV_per_atom": 0, "magnetic_order_without_4f_moments": "none"}, "notes_on_the_results": {"notes": ["The remaining notes are on the crystal's structure and ground state.", "In r²SCAN, a gap as narrow as this crystal's is often half the real one, or less."]}, "run_times": {"this_property": ["Our DFT code, r²SCAN single point with density of states (12 atoms, 108 k-points, 792-point k-mesh for the density of states): 20 s on 16 vCPUs (AMD EPYC)."]}}